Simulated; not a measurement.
{"formula": "Ca3BiSb", "space_group": "Pmmn", "property": "lattice thermal conductivity", "of": {"temperature_K": 300}, "method": {"name": "harmonic phonons by finite displacements in r²SCAN+rVV10", "program": "Our DFT code for the forces and phonopy 4.13 for the interpolation, with our own scripts for the force constants and sums", "known_error": "In our tests of r²SCAN, 11 of 136 crystals with a measured structure had an imaginary mode, and in 7 crystals whose lowest mode was at 20i to 73i cm⁻¹, VASP's lay within 9 cm⁻¹ of it."}, "notes": ["The vibrations are calculated without spin–orbit coupling, which can shift them with such heavy atoms.", "The remaining notes are on the crystal's structure and ground state.", "Without spin–orbit coupling, the gap in r²SCAN+rVV10 of a compound of Pb, Bi or Po can be far wider than the real one, as it is in PbTe and Bi₂Te₃.", "With spin–orbit coupling a gap in r²SCAN+rVV10 is usually too narrow, so it needn't be nearer the real one than the gap without."], "caution": "Some of these results are doubtful; see the notes after them.", "values": {"conductivity_W_per_m_K": null}, "structure": {"origin_choice": 2, "cell": {"a": 4.706, "b": 7.545, "c": 9.397}, "sites": [["Ca", "2a", 0.25, 0.25, 0.0648], ["Ca", "4e", 0.25, 0.0154, 0.6735], ["Bi", "2b", 0.25, 0.75, 0.1477], ["Sb", "2a", 0.25, 0.25, 0.3949]], "relaxed_in": "r²SCAN+rVV10", "starting_structure": "a calculated one from the Alexandria database"}, "ground_state": {"method": "r²SCAN+rVV10", "program": "our DFT code", "energy_above_hull_meV_per_atom": 23, "magnetic_order": "none"}, "notes_on_the_results": {"notes": ["No conductivity was calculated, since the Boltzmann equation needs every phonon to be real.", "There are imaginary modes at 4 of the 8 wavevectors that were calculated. The lowest calculated mode is 36i cm⁻¹ at Γ. It has 81% of its kinetic energy on Ca and 19% on Bi, and moves the atoms mostly along b. Ca moves furthest. So the crystal would distort at 0 K, unless zero-point motion prevents it. Heat can make such a structure stable, which harmonic phonons can't show."]}, "run_times": {"this_property": ["Our DFT code, r²SCAN+rVV10 single point (10 atoms, 192 k-points): 31 s on 4 vCPUs (AMD EPYC).", "Our DFT code, r²SCAN+rVV10 single point, 43 runs: from 21 s (10 atoms, 192 k-points) to 65 s (20 atoms, 96 k-points) on 16 vCPUs (AMD EPYC), summing to 30 min.", "Our DFT code, r²SCAN DFPT permittivity and Born charges with their ground state (10 atoms, 72 k-points, 324-point k-mesh for the density and further k-points of its own for the field's response): 98 s on 16 vCPUs (AMD EPYC).", "phonopy, phonon spectrum and thermal properties from given force constants (10 atoms): 3 s on 4 vCPUs (AMD EPYC).", "phonopy, phonon density of states from given force constants (10 atoms): 2 s on 4 vCPUs (AMD EPYC).", "Together these used 8.5 vCPU-hours."]}}